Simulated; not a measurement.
{"formula": "ZnFeTi(PO4)3", "space_group": "R3c", "property": "Bader charges", "method": {"name": "r²SCAN+U (U = 2.5 eV on Fe and 1.4 eV on Ti), with Bader's analysis of the density", "program": "our DFT code", "known_error": "In our tests on over 100 crystals, our DFT code's and VASP's mean charges of an element differed by 0.01 e in the median, and by about 0.3 e at most, in perchlorates, where our DFT code's match a calculation with all the electrons."}, "notes": ["Sites are numbered by element in the order of the structure's list, and are given only where an element's atoms differ by 0.05 e or more.", "A Bader charge is not an oxidation state: in a salt it's usually smaller, and in an alloy it also counts how the atoms share the space.", "Our own script averages the atoms' charges, and gives any maximum of the density on a bond between two like atoms of a non-metal or metalloid to those atoms.", "The remaining notes are on the crystal's structure and ground state.", "In our tests on oxides, the gap in r²SCAN with a U missed measured ones by 0.5 eV on average, and was about as often too wide as too narrow.", "r²SCAN+U can choose the wrong magnetic order, or give one to a crystal that really has none."], "structure": {"cell": {"a": 8.553, "c": 20.529}, "sites": [["Zn", "6a", 0, 0, -0.0002], ["Fe", "6a", 0, 0, 0.1417], ["Ti", "6a", 0, 0, 0.3533], ["P", "18b", 0.0386, 0.3708, 0.4131], ["O", "18b", 0.0029, 0.1912, 0.8076], ["O", "18b", 0.0179, 0.1811, 0.4222], ["O", "18b", 0.1437, 0.4635, 0.3527], ["O", "18b", 0.1664, 0.4828, 0.7396]], "relaxed_in": "r²SCAN+U (U = 2.5 eV on Fe and 1.4 eV on Ti)", "starting_structure": "a calculated one from the Materials Project"}, "values": {"mean_charges_e": {"Zn": 1.48, "Fe": 2.07, "Ti": 2.48, "P": 3.9, "O": -1.48}, "charges_of_unlike_sites_e": {"O1": -1.43, "O2": -1.48, "O3": -1.5, "O4": -1.5}, "mean_basin_volumes_Å3": {"Zn": 10.1, "Fe": 7.3, "Ti": 6.9, "P": 2.8, "O": 15.1}}, "ground_state": {"method": "r²SCAN+U", "program": "our DFT code", "energy_above_hull_meV_per_atom": 9, "magnetic_order": "antiferromagnetic"}, "run_times": {"this_property": ["Our DFT code, r²SCAN+U single point with Bader charges (36 atoms, 108 k-points, spin-polarised): 68 s on 16 vCPUs (AMD EPYC)."]}}